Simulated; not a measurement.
{"formula": "Ni6InSi", "space_group": "P4/mmm", "property": "magnetocrystalline anisotropy and orbital moments", "method": {"name": "r²SCAN with spin–orbit coupling, in the projected form, by second variation, summed by tetrahedra, without the spins' canting", "program": "dft", "known_error": "On 20 ferromagnetic metals in our tests, given their measured structures and orders, it had the measured easy direction for 16 and the anisotropy constant within a factor of two for 10, but another order can reverse its sign. r²SCAN has no unique form for spins that can tilt. On 60 random magnets with small cells, in the DFT code but with smearing, older PAW data and coarser k-meshes, the spin–orbit part in its multicollinear form, which we trust less, differed from the projected form's by a median of 21%, and had the other sign for 6."}, "notes": ["The anisotropy is for 0 K, and includes the dipolar energy. We haven't tested the orbital moments against measurements."], "caution": "The crystal's structure or ground state is in some doubt; see the notes after the results.", "values": {"anisotropy_constant_MJ_per_m3": 0.17, "anisotropy_energy_meV_per_magnetic_atom": 0.019, "easy_axis": "c", "direction_is_clear_of_the_k_point_error": true, "orbital_moments_μB": {"spins along c": {"Ni2": 0.019, "Ni3": 0.015}, "spins along a": {"Ni2": 0.028, "Ni3": 0.014}}}, "structure": {"cell": {"a": 3.603, "c": 7.099}, "sites": [["Ni", "1a", 0, 0, 0], ["Ni", "1b", 0, 0, 0.5], ["Ni", "4i", 0, 0.5, 0.2736], ["In", "1c", 0.5, 0.5, 0], ["Si", "1d", 0.5, 0.5, 0.5]], "relaxed_in": "r²SCAN", "starting_structure": "a calculated one, made by putting other elements into a structure from the Materials Project or the Crystallography Open Database and relaxing it with the learned potential PET-OMat"}, "ground_state": {"method": "r²SCAN", "program": "dft", "energy_above_hull_meV_per_atom": 39, "magnetic_order": "antiferromagnetic", "kind_of_order_is_decided_in_this_method": false}, "notes_on_the_results": {"notes": ["In the calculated order, spins are parallel out to 3.60 Å, and opposed in all of the Ni3–Ni3 pairs at 3.88 Å and in none at 4.10 Å. An element's sites are numbered as they come in the structure. The real crystal's pattern can be another.", "Spin–orbit coupling is added to the collinear state by second variation. In r²SCAN the spin moments within atomic spheres are Ni2 ±0.47, Ni3 ±0.24 μB.", "The easy axis is c. Spins at right angles to it, along a, cost 0.0193 meV per magnetic atom more, so K = 0.168 MJ/m³, to within about 0.042 from the k-points and how they are summed.", "In meV per magnetic atom, the energy along a less that along c is made of +0.0122 from spin–orbit coupling in second variation with smearing, +0.0084 from removing the smearing and −0.0014 from the dipolar fields between the atoms (without a sample's shape). Half the change in each element's spin–orbit energy is Ni +0.0138, In −0.0010, Si −0.0003. That splits what two elements cause together equally between them, and would add up to the first part if second order were exact. The shares leave out what removing the smearing adds, so they are at best a rough guide to which element causes the anisotropy.", "Orbital moments are means over a site's atoms, projected on orthogonalised (Löwdin) atomic orbitals, in second variation, and positive where parallel to the atom's spin.", "The dipolar part is summed over the spin density of the run without spin–orbit coupling. It leaves out each atom's field on itself, taking an atom to be all the points that lie nearest to it. With touching spheres as the atoms, it would be −0.0013 meV per magnetic atom, in place of −0.0014.", "In its projected form, r²SCAN sees the spin density only along the direction that is being tested, so a tilt of the spins away from that direction has no exchange field. Symmetry lets the spins cant when they lie along some of these directions. The projected form leaves out the energy of that canting, which can exceed the whole anisotropy, and reverse its sign.", "The finest k-mesh has 1,600 points. The directions' energies are summed on it by tetrahedra, which have no smearing but converge more slowly with the k-mesh. The density, the spin and orbital moments and the elements' shares have a Gaussian smearing of 0.1 eV. The PAW data and the cutoff, of 528 eV, are the defaults of the DFT code.", "The remaining notes are on the crystal's structure and ground state.", "The magnetic order is undecided, since the lowest states are too close to rank with confidence. DFT often gives a metal weak moments that the real one lacks, so this one's may not be real."]}, "run_times": {"this_property": ["r²SCAN single point (16 atoms, 200 k-points, spin-polarised): 22 s on 8 vCPUs (Intel Xeon).", "NumPy and SciPy, dipolar sum over the spin density: 6 s on 8 vCPUs (Intel Xeon).", "r²SCAN single point with force-theorem magnetic anisotropy, continued from the converged state (16 atoms, 200 k-points, 1,600-point k-mesh for the non-self-consistent bands, spin-polarised): 3.2 min on 8 vCPUs (Intel Xeon).", "Together these used 29 vCPU-minutes."]}}